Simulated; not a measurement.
{"subject": "A step of wet etching: the Si–O bond of Si(CH₃)(OH)₂–OH, attacked in water by F⁻, with 3 further water molecules", "context": "The cluster is a free molecule that stands for one site of a low-k organosilicate, with no lattice to hold it. The etchant is met in ammonium fluoride and buffered HF. Clusters and etchants are crossed systematically, so this needn't be a workable etch, and one step's rate isn't a film's etch rate.", "cluster_smiles": "C[Si:1](O)(O)[OH:2]", "etchant_smiles": "[F-:3]", "numbered_atoms": "1 is the centre, 2 leaves it, and 3 or an atom like it attacks. Protons on N, O, S and halogens are free to move, so the names are of the starting forms.", "total_charge": -1, "method": {"search": "A learned potential (OrbMol-v2), with a correction for the solvent that we fitted to DFT, searched at random for the complexes, intermediates and saddles, with protons passing directly or by way of the other molecules. It kept only paths on which the named etchant breaks the named bond, though a water may bind the centre too, and which leave the cluster's other bonds whole. So an attack by another of the molecules, on another bond or on a capping group may be faster. Most of that search ran on a quicker network that we taught to copy the potential, which then refined the lowest. All structures are closed shells, so no path by way of radicals, or of the solid's own electrons and holes, was searched.", "structures_and_vibrations": "B3LYP-D4 in PySCF, in a C-PCM continuum of water with SMD's radii (but at least 2 Å for metals), then converged the lowest candidates, followed each saddle downhill to both its ends by relaxations in short steps, and gave the vibrations, by differences of its forces. Its basis is def2-SVP on H to F, and def2-TZVP on heavier atoms without the main groups' f functions, with diffuse functions on N, chalcogens and halogens. Every structure, vibration and energy here is from DFT or beyond. ", "energies": "Final energies are single points by PySCF, in the def2-TZVPD basis with density fitting, in SMD's continuum of water at 25 °C, with SMD18's radii for Br and I and at least 2 Å for each metal. Elements past Kr have def2's scalar-relativistic core potentials, and there is no other relativity, no spin–orbit coupling and no counterpoise correction. The second continuum is C-PCM, with 1.2 times the van der Waals radii (1.32 Å for H, and at least 2.4 Å for metals) and no surface tensions. The values in a vacuum are on the same structures. There most ions with two or more negative charges don't bind their last electrons, which only the basis holds in. CCSD(T) is a composite estimate of its basis limit in a vacuum, with ωB97M-V's solvation energy added: Hartree–Fock in quadruple zeta, MP2's correlation extrapolated from triple and quadruple zeta (both by PySCF), and Psi4's DLPNO-CCSD(T) less its local MP2 in triple zeta, with its normal cut-offs, but for a tight one on pairs and looser ones on triples. The bases are jun-cc-pV(n+d)Z for H, B to F and Al to Cl, cc-pwCVnZ for the d block, and aug-cc-pwCVnZ less its highest diffuse shell for the heavier p block, with core potentials from Cu on. The d block's outer cores and the heavier p block's d shells are correlated, and other cores are frozen. On 14 small reactions of ours, the local approximation was 0.014 eV (0.6% of their mean size) from canonical CCSD(T) on average, and at most 0.04 eV (3%), and bound every complex a little too weakly.", "charges_and_bond_orders": "Charges, Wiberg's bond orders (both in intrinsic atomic orbitals) and frontier levels are ωB97M-V's in SMD. Atoms are numbered by their lines in that point's own structure, and angles are in degrees.", "free_energies": "A free energy adds to each method's energy the zero-point and thermal terms of a rigid rotor and harmonic oscillator, with Grimme's free-rotor entropy for soft modes, at 1 mol/L. Each state is the lowest arrangement that was found for it, with no symmetry number or entropy of conformers, so values are for one bond. Changes of conformer and of hydrogen bonds, the moves of protons away from an intermediate's centre or within the reactants' and products' complexes, and a metal's uptake of water are all taken to be fast.", "barriers_and_rates": "The barrier is the largest rise in free energy along the path, from the separate reactants, their complex, or any intermediate that is reached before that rise's top. B3LYP-D4, with estimated thermal terms, judges which minima off the path are so reached. But where such a minimum seemed deep enough to raise the barrier, and its way in lay within about 30 kJ/mol of that top, ωB97M-V at 25 °C settles it for all methods. Every method's barrier is along the path that is lowest by ωB97M-V, which needn't be its own lowest. Rates are Eyring's, with no tunnelling or recrossing. The continuum is that of pure water at 25 °C at every temperature, which is a rough stand-in for a hot or concentrated bath, and its own entropy is counted in the energy. Bringing molecules together costs a gas's entropy here, so a barrier from the separate reactants probably grows too fast with temperature, by roughly 15 kJ/mol in 100 K, and these rates give no reliable activation energy."}, "known_errors": "These calculations missed their check against measurements, in every method. On 31 measured rates of molecules in water, ωB97M-V's barriers are 13 kJ/mol (17%) off on average, which is over a hundredfold in rate. It orders 49 of 53 clearly different pairs of molecules' rates rightly, but its differences are about as far off as the measured ones are large. Against 19 etch rates of Si, Ge and their compounds, each taken as one site's barrier, it's 27 kJ/mol (30%) off, and orders only 16 of 21 clear pairs rightly, so it doesn't predict selectivities. Its 22 activation energies are 30 kJ/mol (51%) too low on average. No molecule tested an oxidation, fluoride's attack on Si, or any bond of Si or Ge but Si–O, and nothing tested HfO₂, ZrO₂, a low-k film or any III–V compound but AlN. For Si–O bonds, ωB97M-V's barriers are 13 kJ/mol (19%) too high on average for four methylsiloxanes with H₃O⁺ and OH⁻, but 30 (30%) too low against six etch rates of silica. In our own tests, three new searches in place of the one, with an earlier and less thorough way of following them up, moved 102 barriers by 4 kJ/mol (6%) on average, 13 of them by over 10, and by at most 26. Converging and vibrating the structures again in a triple-zeta basis on every atom moved 21 smaller cases' barriers by 1.2 kJ/mol (1.4%) on average, and by at most 4. The forces leave out the grid's response. Adding it, on a finer grid, moved 34 structures' free energies by 0.3 kJ/mol on average (0.4% of a typical barrier), and by at most 3.", "separate_reactants": {"about": "The zero of every level is the cluster alone at 1 mol/L, and the etchant together with its waters at 1 mol/L, each in the continuum.", "cluster": {"centre": "Si2", "centre's_charge": 1.86, "centre's_neighbours": [{"atoms": "Si2–O5", "group": "OH, which leaves", "length_ang": 1.651, "bond_order": 0.75, "charge": -0.92, "hydrogen_bonds_accepted": 0}, {"atoms": "Si2–C1", "group": "CH₃", "length_ang": 1.842, "bond_order": 0.79, "charge": -0.95, "angle_from_the_leaving_atom": 106}, {"atoms": "Si2–O3", "group": "OH", "length_ang": 1.65, "bond_order": 0.74, "charge": -0.92, "hydrogen_bonds_accepted": 0, "angle_from_the_leaving_atom": 111}, {"atoms": "Si2–O4", "group": "OH", "length_ang": 1.65, "bond_order": 0.74, "charge": -0.92, "hydrogen_bonds_accepted": 0, "angle_from_the_leaving_atom": 111}], "highest_filled_eV": -11.13, "lowest_empty_eV": 0.699}, "etchant_with_its_waters": {"molecules": "F⁻ + 3 H₂O", "highest_filled_eV": -11.043, "imaginary_modes_counted_as_real_per_cm": ["44i"]}}, "mechanism": "associative: the centre takes a new group, and the bond breaks afterwards", "lowest_path_found": [{"point": "the reactants' complex", "molecules": "SiCH₆O₃ + F⁻ + 3 H₂O", "free_energy_at_25_C_kJ_per_mol": {"ωB97M-V": 5.8, "PBE0-D3(BJ)": 2.8, "r²SCAN-D4": -1.5, "LC-ωPBE-D3(BJ)": 10.4, "CCSD(T)": 7.2, "ωB97M-V in C-PCM": 1.2}, "energy_without_thermal_terms_by_ωB97M-V_kJ_per_mol": -61.2, "centre": "Si2", "centre's_charge": 1.82, "centre's_neighbours": [{"atoms": "Si2–O5", "group": "OH, which leaves", "length_ang": 1.65, "bond_order": 0.76, "charge": -0.95, "hydrogen_bonds_accepted": 0}, {"atoms": "Si2–C1", "group": "CH₃", "length_ang": 1.843, "bond_order": 0.81, "charge": -0.93, "angle_from_the_leaving_atom": 110}, {"atoms": "Si2–O3", "group": "OH", "length_ang": 1.653, "bond_order": 0.75, "charge": -0.95, "hydrogen_bonds_accepted": 0, "angle_from_the_leaving_atom": 110}, {"atoms": "Si2–O4", "group": "OH", "length_ang": 1.653, "bond_order": 0.75, "charge": -0.95, "hydrogen_bonds_accepted": 0, "angle_from_the_leaving_atom": 110}], "imaginary_modes_counted_as_real_per_cm": ["16i"]}, {"point": "saddle 1", "what": "Between the two ends of its descents, Si2–F6 forms.", "unstable_mode_per_cm": "163i", "that_mode_mostly_changes": ["Si2–F6"], "free_energy_at_25_C_kJ_per_mol": {"ωB97M-V": 56.3, "PBE0-D3(BJ)": 61.8, "r²SCAN-D4": 56.0, "LC-ωPBE-D3(BJ)": 64.1, "CCSD(T)": 60.3, "ωB97M-V in C-PCM": 54.5}, "energy_without_thermal_terms_by_ωB97M-V_kJ_per_mol": -13.6, "centre": "Si2", "centre's_charge": 1.82, "centre's_neighbours": [{"atoms": "Si2–O5", "group": "OH, which leaves", "length_ang": 1.697, "bond_order": 0.65, "charge": -0.9, "hydrogen_bonds_accepted": 1}, {"atoms": "Si2–C1", "group": "CH₃", "length_ang": 1.857, "bond_order": 0.78, "charge": -0.93, "angle_from_the_leaving_atom": 101}, {"atoms": "Si2–O3", "group": "OH", "length_ang": 1.663, "bond_order": 0.74, "charge": -0.92, "hydrogen_bonds_accepted": 0, "angle_from_the_leaving_atom": 99}, {"atoms": "Si2–O4", "group": "OH", "length_ang": 1.674, "bond_order": 0.7, "charge": -0.9, "hydrogen_bonds_accepted": 1, "angle_from_the_leaving_atom": 99}, {"atoms": "Si2–F6", "group": "F", "length_ang": 2.274, "bond_order": 0.19, "charge": -0.72, "hydrogen_bonds_accepted": 1, "angle_from_the_leaving_atom": 175}]}, {"point": "intermediate 1", "what": "an adduct", "molecules": "SiCH₆O₃F⁻ + 3 H₂O", "free_energy_at_25_C_kJ_per_mol": {"ωB97M-V": 42.7, "PBE0-D3(BJ)": 48.1, "r²SCAN-D4": 41.4, "LC-ωPBE-D3(BJ)": 50.7, "CCSD(T)": 43.2, "ωB97M-V in C-PCM": 38.3}, "energy_without_thermal_terms_by_ωB97M-V_kJ_per_mol": -30.3, "centre": "Si2", "centre's_charge": 1.82, "centre's_neighbours": [{"atoms": "Si2–O5", "group": "OH, which leaves", "length_ang": 1.788, "bond_order": 0.51, "charge": -0.86, "hydrogen_bonds_accepted": 2}, {"atoms": "Si2–C1", "group": "CH₃", "length_ang": 1.877, "bond_order": 0.75, "charge": -0.93, "angle_from_the_leaving_atom": 93}, {"atoms": "Si2–O3", "group": "OH", "length_ang": 1.705, "bond_order": 0.67, "charge": -0.89, "hydrogen_bonds_accepted": 1, "angle_from_the_leaving_atom": 90}, {"atoms": "Si2–O4", "group": "OH", "length_ang": 1.693, "bond_order": 0.7, "charge": -0.93, "hydrogen_bonds_accepted": 0, "angle_from_the_leaving_atom": 90}, {"atoms": "Si2–F6", "group": "F", "length_ang": 1.787, "bond_order": 0.44, "charge": -0.68, "hydrogen_bonds_accepted": 0, "angle_from_the_leaving_atom": 177}]}, {"point": "saddle 2", "what": "Between the two ends of its descents, Si2–O5 breaks and H13 moves from O3 to O5.", "unstable_mode_per_cm": "136i", "that_mode_mostly_changes": ["Si2–O5"], "free_energy_at_25_C_kJ_per_mol": {"ωB97M-V": 84.0, "PBE0-D3(BJ)": 84.5, "r²SCAN-D4": 74.4, "LC-ωPBE-D3(BJ)": 94.0, "CCSD(T)": 86.4, "ωB97M-V in C-PCM": 75.1}, "energy_without_thermal_terms_by_ωB97M-V_kJ_per_mol": 9.7, "centre": "Si2", "centre's_charge": 1.85, "centre's_neighbours": [{"atoms": "Si2–O5", "group": "OH, which leaves", "length_ang": 2.454, "bond_order": 0.18, "charge": -0.92, "hydrogen_bonds_accepted": 2}, {"atoms": "Si2–C1", "group": "CH₃", "length_ang": 1.854, "bond_order": 0.79, "charge": -0.94, "angle_from_the_leaving_atom": 84}, {"atoms": "Si2–O3", "group": "OH", "length_ang": 1.657, "bond_order": 0.74, "charge": -0.92, "hydrogen_bonds_accepted": 0, "angle_from_the_leaving_atom": 77}, {"atoms": "Si2–O4", "group": "OH", "length_ang": 1.653, "bond_order": 0.74, "charge": -0.91, "hydrogen_bonds_accepted": 1, "angle_from_the_leaving_atom": 83}, {"atoms": "Si2–F6", "group": "F", "length_ang": 1.659, "bond_order": 0.56, "charge": -0.63, "hydrogen_bonds_accepted": 0, "angle_from_the_leaving_atom": 172}]}, {"point": "the products' complex", "molecules": "SiCH₄O₂F⁻ + 4 H₂O", "free_energy_at_25_C_kJ_per_mol": {"ωB97M-V": 31.8, "PBE0-D3(BJ)": 26.6, "r²SCAN-D4": 21.2, "LC-ωPBE-D3(BJ)": 39.6, "CCSD(T)": 31.0, "ωB97M-V in C-PCM": 23.9}, "energy_without_thermal_terms_by_ωB97M-V_kJ_per_mol": -38.8, "centre": "Si2", "centre's_charge": 1.83, "centre's_neighbours": [{"atoms": "Si2–O5", "group": "OH₂, which leaves", "length_ang": 3.739, "bond_order": 0, "charge": -0.82, "hydrogen_bonds_accepted": 1}, {"atoms": "Si2–C1", "group": "CH₃", "length_ang": 1.854, "bond_order": 0.77, "charge": -0.95}, {"atoms": "Si2–O3", "group": "OH", "length_ang": 1.654, "bond_order": 0.74, "charge": -0.96, "hydrogen_bonds_accepted": 0}, {"atoms": "Si2–O4", "group": "O", "length_ang": 1.59, "bond_order": 0.97, "charge": -1.09, "hydrogen_bonds_accepted": 2}, {"atoms": "Si2–F6", "group": "F", "length_ang": 1.654, "bond_order": 0.56, "charge": -0.62, "hydrogen_bonds_accepted": 0}], "imaginary_modes_counted_as_real_per_cm": ["6i"]}], "barrier": {"at_25_C_kJ_per_mol": {"ωB97M-V": 84.0, "PBE0-D3(BJ)": 84.5, "r²SCAN-D4": 75.9, "LC-ωPBE-D3(BJ)": 94.0, "CCSD(T)": 86.4, "ωB97M-V in C-PCM": 75.1}, "range_over_the_methods_kJ_per_mol": 18.9, "that_range_as_percent_of_ωB97M-V's_barrier": 23, "by_ωB97M-V_it_runs": "from the separate reactants to saddle 2", "its_parts_by_ωB97M-V_kJ_per_mol": {"energy_in_a_vacuum": -70.9, "the_continuum": 80.6, "zero_point_energy": 13.2, "thermal_enthalpy": -6.3, "minus_T_times_entropy": 67.3}, "the_same_rise_by_the_structures'_B3LYP-D4_kJ_per_mol": 89.4}, "rates": [{"celsius": 25, "barrier_by_ωB97M-V_kJ_per_mol": 84.0, "log10_of_the_rate_per_second_with_1_mol_per_L_of_etchant": {"ωB97M-V": -1.9, "PBE0-D3(BJ)": -2.0, "r²SCAN-D4": -0.5, "LC-ωPBE-D3(BJ)": -3.7, "CCSD(T)": -2.3, "ωB97M-V in C-PCM": -0.4}, "log10_of_the_dilute_rate_constant_from_the_separate_reactants_by_ωB97M-V_L_per_mol_s": -1.9}, {"celsius": 80, "barrier_by_ωB97M-V_kJ_per_mol": 96.0, "log10_of_the_rate_per_second_with_1_mol_per_L_of_etchant": {"ωB97M-V": -1.3, "PBE0-D3(BJ)": -1.4, "r²SCAN-D4": 0.1, "LC-ωPBE-D3(BJ)": -2.8, "CCSD(T)": -1.7, "ωB97M-V in C-PCM": 0.0}}], "net_reaction": {"about": "That bond's reaction with the neutral reagent, between separate molecules in the continuum with no explicit water, each at 1 mol/L but for water, which is pure. Against eight measured equilibria, ωB97M-V's net reactions are 28 kJ/mol (109%) too favourable for the four in which HF replaces a borate's OH, and 6 (47%) off on average for the rest. Against the NBS tables (Wagman et al., J. Phys. Chem. Ref. Data 11, Suppl. 2, 1982), ωB97M-V in SMD hydrates a lone HF 14 kJ/mol (43%) too weakly, and a water 4 kJ/mol (16%) too strongly, which by itself makes the side with HF too high.", "smiles": "C[Si](O)(O)O + F >> C[Si](O)(O)F + O", "free_energy_at_25_C_kJ_per_mol": {"ωB97M-V": -39.5, "PBE0-D3(BJ)": -37.8, "r²SCAN-D4": -40.9, "LC-ωPBE-D3(BJ)": -38.6, "CCSD(T)": -39.3, "ωB97M-V in C-PCM": -36.9}, "energy_without_thermal_terms_by_ωB97M-V_kJ_per_mol": -47.2}, "other_saddles_or_held_points": {"about": "These are the structures' own B3LYP-D4 energies, with no thermal terms, above the reactants' complex. None is on the paths above.", "list": [{"between": ["the products' complex", "an adduct"], "is_a_saddle": true, "energy_kJ_per_mol": 112.3, "changing_bonds_ang": ["Si–O 1.94", "O–H 5.09"]}]}, "starts_in_the_search": 9860, "series": ["Si–OH, with OH or CH₃ on the centre, in which what changes is the number of CH₃ groups on the centre", "Si(CH₃)(OH)₂–OH with each etchant"], "structures_ang": {"the separate cluster": ["C -1.303 -0.130 0.599", "Si 0.368 -0.042 -0.171", "O 1.531 -0.867 0.659", "O 0.465 -0.794 -1.636", "O 0.737 1.563 -0.290", "H -1.301 0.343 1.595", "H -1.620 -1.178 0.714", "H -2.048 0.391 -0.025", "H 1.711 -0.606 1.575", "H -0.128 -0.497 -2.342", "H 1.587 1.818 -0.679"], "the reactants' complex": ["C 2.770 2.107 0.687", "Si 1.327 1.132 0.083", "O 0.049 2.159 -0.126", "O 1.735 0.424 -1.354", "O 0.933 -0.031 1.185", "F -1.112 -1.437 0.353", "O 0.063 -1.651 -1.977", "O -2.480 -3.333 1.543", "O -2.327 0.804 -0.248", "H 2.538 2.597 1.645", "H 3.042 2.889 -0.040", "H 3.647 1.457 0.834", "H -0.847 1.744 -0.210", "H -0.450 -1.640 -1.125", "H 0.163 -0.616 0.950", "H 1.157 -0.319 -1.665", "H -0.582 -1.430 -2.664", "H -3.030 -2.890 2.206", "H -1.970 -2.601 1.109", "H -1.952 -0.093 -0.037", "H -2.674 0.727 -1.149"], "saddle 1": ["C 1.405 0.092 -0.283", "Si 0.015 0.940 0.610", "O 0.244 2.490 1.165", "O -1.549 0.562 0.148", "O 0.046 0.115 2.093", "F -0.200 2.136 -1.313", "O 0.067 -2.627 1.959", "O -1.915 -2.241 -0.032", "O 0.251 1.001 -3.582", "H 2.109 0.822 -0.708", "H 1.013 -0.516 -1.113", "H 1.959 -0.574 0.396", "H 0.197 3.107 0.416", "H -1.753 1.023 -0.684", "H -0.621 0.380 2.744", "H 0.122 -1.644 2.050", "H 0.926 -2.891 1.598", "H -1.864 -1.262 -0.024", "H -1.234 -2.504 0.624", "H 0.089 1.429 -2.692", "H 0.692 0.165 -3.372"], "intermediate 1": ["C 1.346 0.098 -1.045", "Si -0.005 1.167 -0.301", "O -1.619 1.024 -0.833", "O 0.351 2.350 0.857", "O -0.346 -0.008 1.003", "F 0.243 2.392 -1.578", "O 1.729 -0.437 2.711", "O -2.438 -1.567 -1.472", "O -0.610 -2.623 0.417", "H 1.022 -0.265 -2.035", "H 1.603 -0.776 -0.431", "H 2.260 0.691 -1.208", "H -1.809 1.617 -1.575", "H 0.560 3.203 0.451", "H -1.101 0.237 1.558", "H 2.114 0.434 2.890", "H 0.979 -0.253 2.088", "H -1.840 -2.077 -0.885", "H -2.195 -0.634 -1.274", "H 0.224 -2.908 0.015", "H -0.467 -1.664 0.647"], "saddle 2": ["C -2.616 -0.267 0.565", "Si -1.207 0.937 0.522", "O -0.225 1.099 1.847", "O -0.520 1.245 -0.950", "O 0.180 -1.085 0.414", "F -1.971 2.398 0.709", "O 2.723 -0.605 0.629", "O 0.154 -1.131 -2.128", "O 2.296 1.827 -0.681", "H -3.582 0.261 0.606", "H -2.543 -0.923 1.446", "H -2.608 -0.907 -0.331", "H 0.347 0.313 1.892", "H -0.272 0.457 -1.495", "H 2.526 0.981 -0.230", "H 1.743 -0.875 0.572", "H -0.226 -1.838 0.866", "H 0.204 -1.263 -1.108", "H 1.072 -1.133 -2.434", "H 3.198 -1.251 0.086", "H 1.327 1.760 -0.797"], "the products' complex": ["C 0.541 1.000 -2.845", "Si 1.088 0.064 -1.342", "O 0.238 -1.354 -1.290", "O 1.083 0.870 0.028", "O -0.399 -2.212 1.225", "F 2.638 -0.404 -1.678", "O 1.495 -0.465 2.247", "O -2.599 -0.547 1.475", "O -1.222 1.724 0.922", "H 0.570 0.365 -3.745", "H -0.493 1.360 -2.716", "H 1.186 1.876 -3.021", "H 0.011 -1.710 -0.392", "H -1.221 -1.683 1.366", "H 0.299 -1.694 1.693", "H 2.408 -0.786 2.247", "H 1.399 0.069 1.393", "H -2.923 -0.461 2.384", "H -2.139 0.313 1.283", "H -0.333 1.419 0.545", "H -1.627 2.257 0.222"]}, "run_times": ["search by a learned potential (OrbMol-v2) plus a model of solvation, 3 runs (10 to 21 atoms): 84 to 1,414 s each on 16 vCPUs (AMD EPYC, Intel Xeon).", "convergence of saddles, with the descents to their ends, by B3LYP-D4 in C-PCM water, in PySCF, 4 runs (21 atoms): 319 to 1,010 s each on 8 vCPUs (AMD EPYC, Intel Xeon).", "relaxation of the lowest candidates by B3LYP-D4 in C-PCM water, in PySCF, 3 runs (21 atoms): 211 to 234 s each on 8 vCPUs (AMD EPYC, Intel Xeon).", "vibrations by B3LYP-D4 in C-PCM water, in PySCF, 5 runs (21 atoms): 276 to 420 s each on 16 vCPUs (AMD EPYC).", "def2-TZVPD single points in PySCF, in four functionals in SMD water, and in ωB97M-V also in C-PCM and a vacuum, 12 runs (2 to 21 atoms): 11 to 542 s each on 4 vCPUs (AMD EPYC, Intel Xeon).", "relaxation of the lowest candidates by B3LYP-D4 in C-PCM water, in PySCF, 5 runs (2 to 11 atoms): 12 to 149 s each on 4 vCPUs (AMD EPYC, Intel Xeon).", "vibrations by B3LYP-D4 in C-PCM water, in PySCF, 5 runs (2 to 11 atoms): 7 to 157 s each on 4 vCPUs (AMD EPYC, Intel Xeon).", "search by a learned potential (OrbMol-v2) plus a model of solvation, 3 runs (2 to 10 atoms): 10 to 195 s each on 4 vCPUs (AMD EPYC)."]}